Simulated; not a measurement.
{"formula": "InF3", "space_group": "R-3c", "property": "point defect", "of": {"defect": "O on F's site"}, "method": {"name": "r²SCAN supercell at one k-point, searched from several starting structures in PBEsol, corrected for its size, and set against HSE06's band edges", "program": "VASP 6.6.1, with our DFT code for the band edges and the permittivity, and pydefect 0.10.1 for the correction", "known_error": "Twenty-four acceptors' levels were 0.26 eV from measured ones on average, and mostly too deep; formation energies were 0.5 eV off for Schottky and Frenkel pairs, nearly all in halides, and a like calculation of neutral oxygen vacancies was 0.8 eV off."}, "notes": ["Charges from +3 to −1 were calculated, in a supercell of 64 atoms whose images lie 10.6 Å apart. There, at one mean-value k-point, away from Γ, VASP relaxed 22 defect structures with PBEsol, and then, with r²SCAN, the best at each charge that the defect held. A relaxation stops, often at its first step in the second functional, once it is predicted to gain under 4 meV more in the first or 8 meV in the second, and that gain is counted. One that runs out of steps may have up to 50 meV left. The size correction (after Kumagai and Oba) uses a static permittivity of 5.8 to 6.5 by axis.", "Each charge's spin was chosen at a k-point that splits degenerate levels, and in PBEsol unless another came close there, so a higher one may be the true one. Only the nearest neighbours are listed, so longer bonds may be left out.", "The remaining notes are on the crystal's structure and ground state.", "The gap of a halide in r²SCAN is typically 25 to 35% too narrow, by our tests."], "caution": "Some of these results are doubtful; see the notes after them.", "structure": {"cell": {"a": 5.294, "c": 14.604}, "sites": [["In", "6b", 0, 0, 0], ["F", "18e", 0.3667, 0, 0.25]], "relaxed_in": "r²SCAN", "starting_structure": "a measured one from the Crystallography Open Database"}, "values": {"stable_charges": null, "transition_levels": null, "formation_energy_with_fermi_level_at_valence_band_top_eV": null, "formation_energy_with_fermi_level_in_mid_gap_eV": null}, "ground_state": {"method": "r²SCAN", "program": "our DFT code", "energy_above_hull_meV_per_atom": 0, "magnetic_order": "none"}, "notes_on_the_results": {"notes": ["The band edges are HSE06's, by our DFT code, 6.5 eV apart. Aligned by the mean electrostatic potential, HSE06's valence-band top lies 0.97 eV below r²SCAN's, and its conduction-band bottom 0.35 eV above r²SCAN's, whose gap is 5.13 eV with the supercell's settings. Unless it is said below, a deep level stays put while those edges move, so its depth changes by that edge's shift.", "The defect's levels aren't settled, since at a charge of +3 the whole cell rearranged. Started from the same rearrangement, the perfect supercell gains nothing that matters in PBEsol, so the rearrangement is the defect's own, and reaches too far for this cell.", "The study goes on without counting those runs of the defect, so none of the numbers below is settled. That leaves no calculated state at a charge of +3, though one there may be stable. It may lie far lower, so any formation energy below may be far too high, and any charge beyond those that were calculated is a guess. As the Fermi level rises through the gap, the defect's charge goes from +2 to +1, then 0, then −1. (+2/+1) lies 1.11 eV above the valence-band top and 5.34 eV below the conduction-band bottom. (+1/0) lies 1.82 eV above the valence-band top and 4.64 eV below the conduction-band bottom. (0/−1) lies 4.47 eV above the valence-band top and 1.98 eV below the conduction-band bottom. A missing state could only deepen the acceptor level.", "At a charge of −1, it has 2 In at 1.98 Å, where F had 2 In at 2.08 Å, and lies 0.3 Å off the site. At a charge of 0, with one unpaired electron and 94% of the atoms' spin on one O, it has 2 In at 2.13 Å, where F had 2 In at 2.08 Å. At a charge of +1, with two unpaired electrons and 87% of the atoms' spin on one O, it has 2 In at 2.33 Å and 3 F at 2.45 to 2.74 Å, where F had 2 In at 2.08 Å, and lies 0.4 Å off the site. At a charge of +2, with one unpaired electron and 73% of the atoms' spin on one O, it has 1 F at 1.35 Å, where F had 2 In at 2.08 Å (of which 2 In are now 2.43 Å away), and one F atom has moved 2.5 Å towards the defect's site.", "Formation energy, not settled: 1.92 eV with the Fermi level in mid-gap (−1.01 eV at the valence-band top and −0.07 eV at the conduction-band bottom), under the conditions of growth that favour the defect most, with chemical potentials, counted from the elements at 0 K, of −1.10 eV for O and −2.70 eV for F, in equilibrium with O₂ gas at 1000 K and 1 bar and solid InOF from the Materials Project. Where the energy is below zero, the defect would form until it had moved the Fermi level.", "At a charge of −1 the defect can capture a hole from the valence-band top, which frees 4.47 eV. Its luminescence isn't settled, since its levels aren't, so these numbers are only for information. The atoms then move, by 4.0 amu^½ Å in mass-weighted distance, and give 1.56 eV to phonons, so the emission peaks at 2.91 eV. Of that relaxation, 0.57 eV is the correction for the cell's size, mostly for the ions' polarisation beyond it. The motion and its forces are only those within the cell. By the forces that set off that motion, the phonons' mean energy is 43 meV, and so the Huang–Rhys factor is 36. That makes the band 0.61 eV wide at half its height in the cold, and 0.74 eV at 300 K. The two states' parabolas cross 1.4 eV up, which is the classical barrier to capture without light. Any error in HSE06's gap passes into these energies.", "At a charge of +3 at least one starting structure didn't settle, or rearranged the whole cell, and is left out.", "These further numbers aren't settled. A state at a charge of +3 isn't counted, since the whole cell rearranged. If it is counted, then by r²SCAN's own states, at +3, +2, +1, 0 and −1, (+3/+1) lies 1.20 eV above the valence-band top."]}, "run_times": {"this_property": ["Our DFT code, r²SCAN single point (8 atoms, 108 k-points): 9 s on 4 vCPUs (Intel Xeon Platinum 8375C).", "Our DFT code, HSE06 single point with band energies (8 atoms, 50 k-points, bands at 2 k-points): 12 s on 16 vCPUs (AMD EPYC).", "Our DFT code, r²SCAN single point with band energies (8 atoms, 196 k-points, bands at 4 k-points): 7 s on 4 vCPUs (AMD EPYC).", "Our DFT code, r²SCAN DFPT Γ-point phonons, permittivity and Born charges with their ground state (8 atoms, 108 k-points, further k-points of its own for the field's response): 16 s on 16 vCPUs (AMD EPYC).", "pydefect, finite-size charge corrections, 25 runs: 2 to 3 s each on 4 vCPUs, summing to 60 s.", "Its runs, timed or not, include those on the perfect crystal, and any on an element, but not those behind its hull of competing phases."]}}